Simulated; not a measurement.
{"formula": "MgCdS2", "space_group": "R3m", "property": "Seebeck coefficient against doping and temperature", "of": {"carriers": "electrons"}, "method": {"name": "Boltzmann equation at a constant relaxation time, on HSE06's bands with spin–orbit coupling, as our own script fitted them to its levels and r²SCAN's", "program": "The DFT code and BoltzTraP2 26.3.1", "known_error": "In our only tests with gaps over 1 eV in r²SCAN, on three oxides and TiCoSb, whose gaps reach 2.2 eV, it fell short of all 14 measured coefficients, typically by a third."}, "notes": ["BoltzTraP2 interpolated the bands from 179 k-points that symmetry leaves distinct, and misses further points near the edges by about 1 meV.", "Each mass is that of one parabolic band with as many electrons and the same conductivity or Seebeck coefficient.", "The values without an axis are for grains of all orientations side by side.", "While one sign of carrier conducts, the coefficient depends on how the relaxation time changes with energy, and not on its length. The second set of values has scattering in proportion to the density of states, which in doped crystals missed measurements by more, nearly always falling short, and sometimes had the wrong sign.", "The highest power factor is sought among the dopings of 10¹⁷ to 10²¹ per cm³ that give the coefficient the carriers' own sign, and leave the Fermi level within 0.5 eV of the gap.", "Doping only moves the Fermi level in the static crystal's bands, which is crude at 10²¹ per cm³. Phonon drag and polarons are left out, and whether the crystal can be so doped or so heated isn't calculated.", "The remaining notes are on the crystal's structure and ground state.", "The gap in r²SCAN is typically 20 to 30% too narrow, by our tests."], "caution": "Some of these results are doubtful; see the notes after them.", "structure": {"cell": {"a": 4.082, "c": 19.971}, "sites": [["Mg", "3a", 0, 0, 0], ["Cd", "3a", 0, 0, 0.4981], ["S", "3a", 0, 0, 0.3707], ["S", "3a", 0, 0, 0.8775]], "relaxed_in": "r²SCAN", "starting_structure": "a calculated one from the Alexandria database"}, "values": {"net_doping_per_cm3": [1e+18, 1e+19, 1e+20, 1e+21], "seebeck_coefficient_microvolt_per_K": {"300 K": [-301, -126, -33, null], "600 K": [-391, -202, -65, null], "900 K": [-445, -252, -95, null]}, "seebeck_coefficient_with_scattering_by_density_of_states_microvolt_per_K": {"300 K": [-252, -89, -16, null], "600 K": [-339, -155, -33, null], "900 K": [-391, -200, -53, null]}, "seebeck_coefficient_by_axis_microvolt_per_K": {"a": {"300 K": [-301, -126, -33, null], "600 K": [-391, -202, -65, null], "900 K": [-445, -252, -95, null]}, "c": {"300 K": [-301, -126, -33, null], "600 K": [-391, -202, -65, null], "900 K": [-446, -253, -95, null]}}, "conductivity_over_relaxation_time_1e18_per_ohm_m_s": {"300 K": [0.12, 1.2, 10, null], "600 K": [0.12, 1.2, 10, null], "900 K": [0.11, 1.1, 9.8, null]}, "conductivity_over_relaxation_time_by_axis_1e18_per_ohm_m_s": {"a": {"300 K": [0.13, 1.2, 10, null], "600 K": [0.12, 1.2, 10, null], "900 K": [0.11, 1.1, 10, null]}, "c": {"300 K": [0.12, 1.1, 9.8, null], "600 K": [0.11, 1.1, 9.6, null], "900 K": [0.11, 1.1, 9.4, null]}}, "fermi_level_above_the_conduction_band_bottom_eV": {"300 K": [-0.02, 0.07, 0.32, null], "600 K": [-0.1, 0.03, 0.31, null], "900 K": [-0.21, -0.01, 0.29, null]}, "conductivity_mass_in_electron_masses": {"300 K": [0.23, 0.23, 0.28, null], "600 K": [0.24, 0.24, 0.28, null], "900 K": [0.25, 0.25, 0.29, null]}, "seebeck_mass_in_electron_masses": {"300 K": [0.22, 0.22, 0.24, null], "600 K": [0.23, 0.23, 0.24, null], "900 K": [0.23, 0.23, 0.24, null]}, "highest_power_factor_over_relaxation_time_1e10_W_per_m_K2_s": {"300 K": 1.9, "600 K": 5.3, "900 K": 9.4}, "doping_at_that_power_factor_per_cm3": {"300 K": 9e+18, "600 K": 3e+19, "900 K": 5e+19}, "seebeck_coefficient_at_that_power_factor_microvolt_per_K": {"300 K": -131, "600 K": -137, "900 K": -134}, "gap_of_these_bands_eV": 2.92}, "ground_state": {"method": "r²SCAN", "program": "dft", "energy_above_hull_meV_per_atom": 20, "magnetic_order": "none"}, "notes_on_the_results": {"notes": ["The bands are r²SCAN's, corrected by a fit to HSE06's own levels at 58 k-points. Near the edges the fit misses a point that is left out of it by about 2 meV, on average.", "The bands have a gap of 2.92 eV, against a gap of 2.41 eV in r²SCAN with spin–orbit coupling.", "Within 0.3 eV of their bottom, the conduction bands have minima at Γ (one valley).", "A null Seebeck coefficient at one doping is where the Fermi level would lie over 0.5 eV beyond the gap, which wasn't calculated."]}, "run_times": {"this_property": ["r²SCAN+SOC single point with band energies, 5 runs (4 atoms, 108 k-points): from 9 s (bands at 10 k-points) to 26 s (bands at 84 k-points) on 4 vCPUs (AMD EPYC), summing to 77 s.", "Gaussian-process model of a hybrid's correction to the bands, 3 runs: 1 to 2 s each on 4 vCPUs (AMD EPYC), summing to 4 s.", "HSE06+SOC single point with band energies, 2 runs (4 atoms, 64 k-points, light settings): 55 s (bands at 20 k-points) and 62 s (bands at 28 k-points) on 16 vCPUs (AMD EPYC).", "BoltzTraP2, band interpolation and Boltzmann transport (4 atoms, 12 bands, 179 irreducible k-points): 7 s on 4 vCPUs (AMD EPYC).", "BoltzTraP2, band interpolation and search for valleys (4 atoms, 12 bands, 179 irreducible k-points): 4 s on 4 vCPUs (AMD EPYC).", "Together these used 37 vCPU-minutes."]}}